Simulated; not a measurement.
{"material": "amorphous Ge₃₉Sn₈Te₅₃", "family": "infrared chalcogenide glasses", "design": {"base": "Te", "second": "Ge", "second_percent": 39, "third": "Sn", "third_percent": 8, "fourth": null, "fourth_percent": 0}, "nominal_atomic_percent": {"Ge": 39.0, "Sn": 8.0, "Te": 53.0}, "method": "One cell of this glass, which learned potentials quenched from the melt and DFT then relaxed. One cell's values scatter about the glass's. The melts were cooled under a load, which was chosen to bring six trial glasses near their measured densities. So fast a quench leaves more disorder than a real glass has, and the composition may really crystallise or unmix. The cells were relaxed in r²SCAN+rVV10 at one k-point, without spin, first by VASP and then more tightly by our DFT code, which moved this cell's atoms by up to 0.59 Å. The density, the neighbours, the spectrum and HSE06's levels are our DFT code's, of the cells as it left them. The moduli, the formation energy and any dielectric constant are VASP's, of the cells as VASP had left them. A cell counts as relaxed if no force is over 0.15 eV/Å. A learned potential proposes how the ions follow a strain or a field, and directions in which it slides are pinned. That can leave one cell's modulus a fifth too high. The moduli are Voigt's averages, an upper bound. Neighbours are counted within 0.4 Å of the sum of their covalent radii but not across four-membered rings, and their means are over the atoms. The mean bond length averages each kind of bond's median. The formation energy is from the elements' crystals and molecules, whose runs had their own cutoff and k-meshes, with no correction. The electrons' responses are plain r²SCAN's. The spectrum is our DFT code's, of independent electrons on a 2×2×2 mesh, with the empty bands raised by HSE06's shift. Tauc's line is fitted where α is 100,000 to 400,000 per cm. The index is at 1550 nm, from that spectrum alone. The index leaves out the defects' absorption, below the Tauc gap or under 0.25 eV in r²SCAN. A nearly gapless cell's index can be a fifth from the others'. In plain r²SCAN this cell's gap is 0.31 eV at Γ, but 0.01 eV on the spectrum's mesh, so a gap at Γ overstates its band gap.", "check_against_measurements": {"summary": "Against measurements on chalcogenide films and glasses, this method's mean error, and its root-mean-square error in a change, were: density 3% low and 4% (32 cases, and 1 with no value); Young's modulus 14% low and 20% (32 cases); index 7% high and 11% (18 cases); dielectric constant κ 4% high and 24% (8 cases, and 2 with no value); Tauc gap 22% low and 29% (27 cases). Over amorphous materials of all sorts, they were 1% high and 2% for 50 bond lengths, and 1% high and 13% for 53 coordination numbers. Between like materials the Tauc gap did no better than predicting no change. There were too few cases to judge dielectric constant κ. No formation energy or thermal conductivity was compared. The check didn't have our DFT code's relaxation, spectra and levels, so the errors with those are untested.", "properties": {"density": {"bar": "met", "least_change_taken_as_resolved": "10%"}, "Young's modulus": {"bar": "missed, with an error in a change of 20%, against a bar of 13% and 44% for predicting no change", "least_change_taken_as_resolved": "22%"}, "refractive index": {"bar": "missed, with an error in a change of 11%, against a bar of 3.5% and 22% for predicting no change", "least_change_taken_as_resolved": "13%"}, "mean bond length": {"bar": "missed, with an error in a change of 2.7% among films, against a bar of 2% and 22% for predicting no change", "least_change_taken_as_resolved": "4%"}, "mean coordination number": {"bar": "missed, with an error in a change of 13% (15% among films), against a bar of 10% and 69% for predicting no change", "least_change_taken_as_resolved": "17%"}}, "failed": {"Tauc gap, between like materials": "an error in a change of 29%, against a bar of 9% and 24% for predicting no change"}}, "atoms_in_the_cell": {"Ge": 39, "Sn": 8, "Te": 53}, "density_g_per_cm3": 5.64, "youngs_modulus_gpa": null, "mean_coordination": 2.96, "mean_bond_length_angstrom": 2.771, "formation_energy_ev_per_atom": 0.017, "refractive_index": null, "tauc_gap_ev": 0.552, "bulk_modulus_gpa": null, "shear_modulus_gpa": null, "hse06_gap_between_levels_at_gamma_ev": 0.406, "failures": ["It gave no response to a field. As VASP had left it, its gap in r²SCAN is under 0.25 eV, which is too narrow for a finite field."], "structure_from_the_learned_potential": {"cubic_cell_side_angstrom": 14.5, "positions_angstrom": {"Ge": [[5.156, 4.975, 9.586], [11.116, 4.144, 5.322], [7.388, 9.782, 0.875], [4.95, 10.113, 7.361], [6.95, 5.655, 6.353], [9.214, 10.454, 6.184], [1.651, 3.151, 8.364], [0.584, 12.199, 12.091], [7.79, 5.053, 2.612], [4.184, 13.731, 11.967], [4.953, 9.606, 1.246], [12.114, 8.927, 8.897], [6.318, 2.611, 12.544], [9.675, 3.276, 11.1], [5.775, 6.187, 13.572], [12.883, 3.723, 13.669], [6.523, 13.787, 7.164], [14.3, 13.569, 4.854], [9.726, 12.185, 9.577], [5.548, 1.519, 6.402], [11.719, 7.162, 4.735], [2.217, 8.42, 13.619], [5.906, 9.759, 11.667], [3.06, 2.348, 10.272], [13.553, 1.463, 1.775], [8.673, 8.856, 2.793], [1.213, 6.391, 5.783], [2.929, 13.012, 1.084], [10.033, 14.298, 6.57], [12.994, 8.034, 12.8], [7.624, 12.111, 0.144], [1.792, 11.18, 5.487], [8.089, 8.511, 9.605], [9.829, 2.282, 0.21], [3.02, 13.096, 8.393], [11.557, 1.565, 5.694], [1.576, 1.711, 13.432], [14.343, 4.772, 2.863], [5.895, 6.519, 3.351]], "Sn": [[1.095, 5.753, 11.192], [0.521, 10.053, 1.327], [2.64, 2.603, 3.954], [7.958, 0.904, 2.526], [1.46, 9.135, 8.59], [10.502, 11.135, 12.659], [13.291, 4.152, 8.186], [11.814, 0.974, 10.255]], "Te": [[11.253, 12.01, 7.197], [14.056, 7.314, 3.249], [11.45, 7.223, 10.881], [4.42, 12.512, 6.009], [0.258, 12.775, 0.191], [0.103, 3.647, 5.209], [10.064, 12.788, 0.548], [8.134, 13.454, 4.998], [7.714, 8.209, 13.367], [10.446, 4.166, 7.951], [9.894, 8.117, 7.514], [4.027, 10.674, 13.523], [5.931, 7.329, 8.39], [8.622, 1.134, 12.561], [6.708, 3.412, 7.872], [7.105, 12.294, 12.066], [13.992, 10.962, 4.001], [4.461, 5.42, 5.164], [13.731, 3.41, 11.021], [3.199, 10.684, 2.809], [11.941, 9.461, 0.147], [2.837, 8.768, 5.955], [7.35, 4.873, 11.312], [1.63, 0.212, 10.955], [9.058, 0.281, 8.966], [1.894, 14.354, 3.283], [7.463, 11.014, 8.606], [3.932, 7.33, 11.75], [9.749, 6.615, 1.992], [0.469, 9.469, 11.755], [0.588, 11.903, 7.857], [12.033, 14.482, 3.555], [8.599, 3.508, 4.578], [4.018, 0.827, 14.207], [3.734, 10.712, 9.742], [2.549, 5.608, 8.177], [5.39, 1.099, 10.305], [10.829, 9.889, 3.838], [6.096, 13.185, 1.886], [13.292, 1.026, 7.626], [12.606, 12.556, 11.116], [6.775, 8.683, 4.571], [4.216, 7.082, 1.361], [12.161, 0.992, 13.963], [13.393, 7.2, 7.053], [1.87, 4.037, 1.425], [12.091, 3.77, 2.101], [5.578, 2.079, 3.829], [6.647, 3.598, 0.805], [2.949, 1.4, 6.79], [0.001, 6.251, 13.978], [3.023, 3.856, 12.429], [10.373, 4.656, 13.347]]}}, "structure_relaxed_by_dft": {"cubic_cell_side_angstrom": 14.589, "positions_angstrom": {"Ge": [[5.311, 4.795, 9.569], [11.333, 4.126, 5.379], [7.526, 10.007, 0.785], [5.104, 9.964, 7.096], [7.186, 5.58, 6.358], [9.252, 10.665, 6.103], [1.429, 3.377, 8.507], [0.794, 12.282, 12.086], [7.905, 5.233, 2.516], [3.234, 13.581, 11.137], [5.076, 9.945, 1.158], [11.917, 9.315, 8.794], [6.24, 2.357, 12.811], [9.6, 3.321, 11.212], [5.807, 6.277, 13.817], [13.122, 3.612, 13.727], [6.558, 13.858, 7.685], [13.498, 13.278, 5.27], [9.397, 12.147, 10.201], [5.49, 1.352, 6.666], [11.665, 7.406, 4.521], [2.533, 8.5, 13.595], [6.072, 9.631, 11.661], [2.873, 2.519, 10.534], [13.531, 1.387, 1.946], [8.768, 9.006, 2.694], [2.187, 6.068, 5.441], [2.249, 13.433, 1.55], [10.018, 14.375, 6.797], [13.426, 8.056, 12.639], [7.909, 12.248, 14.416], [1.854, 11.387, 5.145], [8.198, 8.471, 9.549], [9.897, 2.15, 0.228], [2.991, 12.513, 8.766], [11.51, 1.561, 5.82], [1.262, 2.394, 14.496], [14.352, 4.876, 3.161], [6.004, 6.712, 3.251]], "Sn": [[1.295, 5.586, 11.449], [0.488, 9.861, 1.196], [2.658, 2.411, 4.32], [7.919, 1.269, 2.563], [1.385, 8.84, 8.166], [10.826, 10.94, 12.622], [13.229, 5.603, 8.661], [12.369, 0.665, 10.214]], "Te": [[11.414, 12.133, 7.011], [14.146, 7.449, 3.258], [11.724, 7.259, 10.769], [4.426, 12.608, 6.508], [0.126, 12.638, 0.148], [14.555, 3.875, 5.573], [10.375, 12.769, 0.219], [7.962, 13.634, 5.38], [7.797, 8.275, 13.467], [10.662, 4.523, 8.004], [9.874, 8.24, 7.385], [4.229, 10.814, 13.435], [6.056, 7.187, 8.428], [8.673, 1.099, 12.632], [6.94, 3.315, 7.84], [7.213, 12.285, 11.853], [14.143, 10.883, 3.822], [4.825, 5.102, 4.917], [13.649, 3.627, 11.037], [3.685, 11.538, 2.764], [12.308, 9.329, 0.031], [2.946, 8.853, 5.624], [7.215, 4.687, 11.609], [1.104, 0.611, 11.173], [9.381, 0.223, 9.318], [1.328, 14.368, 3.853], [7.598, 10.971, 8.532], [4.161, 7.218, 11.849], [9.838, 6.799, 1.787], [0.844, 9.492, 11.625], [0.655, 11.783, 7.711], [11.733, 0.046, 3.581], [8.711, 3.699, 4.488], [3.435, 0.762, 0.285], [3.866, 10.082, 9.529], [2.661, 5.729, 8.059], [5.118, 1.096, 10.459], [10.921, 9.988, 3.739], [6.321, 13.892, 0.946], [13.498, 0.898, 7.428], [12.888, 12.273, 11.033], [6.93, 8.802, 4.56], [4.143, 7.466, 1.454], [12.282, 0.974, 14.096], [13.365, 8.104, 6.788], [1.912, 4.362, 1.756], [12.21, 3.771, 2.206], [5.259, 0.987, 4.042], [6.7, 3.506, 0.985], [2.862, 1.446, 7.164], [0.208, 6.328, 14.04], [3.095, 3.773, 12.893], [10.508, 4.507, 13.526]]}}, "structure_as_vasp_had_left_it": {"cubic_cell_side_angstrom": 14.592, "positions_angstrom": {"Ge": [[5.289, 4.84, 9.566], [11.344, 4.142, 5.389], [7.53, 9.983, 0.747], [5.141, 9.996, 7.129], [7.15, 5.61, 6.341], [9.263, 10.674, 6.094], [1.413, 3.417, 8.474], [0.798, 12.279, 12.066], [7.894, 5.23, 2.501], [3.262, 13.602, 11.145], [5.076, 9.916, 1.171], [11.948, 9.29, 8.759], [6.212, 2.383, 12.784], [9.582, 3.29, 11.209], [5.808, 6.259, 13.804], [13.116, 3.605, 13.734], [6.552, 13.88, 7.713], [13.492, 13.271, 5.29], [9.296, 12.247, 10.332], [5.489, 1.37, 6.68], [11.671, 7.386, 4.468], [2.509, 8.479, 13.613], [5.998, 9.659, 11.673], [2.873, 2.545, 10.503], [13.508, 1.372, 1.968], [8.766, 9.012, 2.676], [2.165, 6.108, 5.415], [2.298, 13.441, 1.54], [10.012, 14.403, 6.824], [13.434, 8.04, 12.637], [7.903, 12.238, 14.434], [1.845, 11.392, 5.139], [8.275, 8.455, 9.546], [9.896, 2.215, 0.246], [2.985, 12.554, 8.762], [11.514, 1.567, 5.824], [1.382, 2.245, 14.39], [14.339, 4.856, 3.114], [5.984, 6.71, 3.223]], "Sn": [[1.303, 5.571, 11.441], [0.492, 9.89, 1.17], [2.618, 2.441, 4.315], [7.951, 1.29, 2.615], [1.387, 8.845, 8.167], [10.821, 10.9, 12.525], [13.266, 5.57, 8.674], [12.384, 0.664, 10.221]], "Te": [[11.408, 12.158, 7.034], [14.165, 7.439, 3.211], [11.745, 7.236, 10.753], [4.426, 12.633, 6.504], [0.147, 12.683, 0.13], [14.565, 3.905, 5.555], [10.386, 12.749, 0.105], [7.965, 13.67, 5.399], [7.795, 8.248, 13.433], [10.686, 4.497, 8.055], [9.895, 8.227, 7.338], [4.181, 10.817, 13.477], [6.072, 7.229, 8.448], [8.646, 1.094, 12.686], [6.927, 3.352, 7.843], [7.075, 12.375, 11.908], [14.139, 10.876, 3.815], [4.794, 5.108, 4.892], [13.662, 3.596, 11.056], [3.628, 11.479, 2.779], [12.311, 9.341, 0.002], [2.981, 8.875, 5.646], [7.213, 4.71, 11.604], [1.122, 0.629, 11.209], [9.381, 0.291, 9.339], [1.326, 14.376, 3.835], [7.662, 10.979, 8.571], [4.152, 7.23, 11.838], [9.844, 6.794, 1.778], [0.843, 9.486, 11.622], [0.649, 11.796, 7.709], [11.709, 0.023, 3.591], [8.701, 3.741, 4.524], [3.609, 0.725, 0.326], [3.863, 10.118, 9.539], [2.677, 5.757, 8.038], [5.122, 1.121, 10.421], [10.925, 9.991, 3.727], [6.451, 13.586, 1.432], [13.512, 0.896, 7.427], [12.899, 12.268, 10.987], [6.912, 8.807, 4.531], [4.105, 7.442, 1.437], [12.26, 0.974, 14.101], [13.396, 8.052, 6.774], [1.894, 4.285, 1.723], [12.139, 3.741, 2.282], [5.256, 1.063, 4.052], [6.691, 3.495, 0.964], [2.853, 1.455, 7.165], [0.224, 6.308, 14.036], [3.146, 3.779, 12.878], [10.532, 4.54, 13.492]]}}, "notes_on_the_results": {"why_null": "Values of refractive_index that aren't known to be sound are left out. Values of youngs_modulus_gpa, bulk_modulus_gpa and shear_modulus_gpa that aren't known to be sound are left out."}, "run_times": ["melt and quench on a learned NEP in LAMMPS, and an anneal on PET-MAD-S 1.6, 6 runs (100 atoms): 862 to 1,307 s each on 4 vCPUs (AMD EPYC, Intel Xeon).", "r²SCAN+rVV10 relaxation in our DFT code, 6 runs (100 atoms): 51 to 247 s each on 8 vCPUs (AMD EPYC).", "r²SCAN optical spectrum and HSE06 levels in our DFT code, 6 runs (100 atoms): 114 to 317 s each on 16 vCPUs (AMD EPYC, Intel Xeon)."]}